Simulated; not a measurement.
{"formula": "RbAg2TcCl8", "space_group": "P-1", "property": "altermagnetism and spin splitting", "method": {"name": "r²SCAN+rVV10", "program": "dft", "known_error": "Its classing of a given order agreed with a second analysis for all 137 antiferromagnets in our tests, so it is as sure as the calculated order and structure."}, "notes": ["These values belong to the calculated collinear order, which may well not be the real one, and another order would have others.", "The remaining notes are on the crystal's structure and ground state.", "Without a U, r²SCAN+rVV10 can turn an insulating oxide or halide with moments into a metal.", "r²SCAN+rVV10 can give a metal moments that are too large, or that the real one lacks, and can choose the wrong order."], "caution": "The crystal's structure or ground state is in some doubt; see the notes after the results.", "values": {"is_altermagnet": false, "largest_spin_moment_within_a_sphere_μB": 2.01}, "structure": {"cell": {"a": 6.388, "b": 6.169, "c": 7.818, "alpha": 77.56, "beta": 85.49, "gamma": 85.59}, "sites": [["Rb", "1a", 0, 0, 0], ["Ag", "2i", 0.4762, 0.5288, 0.2294], ["Tc", "1g", 0, 0.5, 0.5], ["Cl", "2i", 0.0413, 0.5544, 0.784], ["Cl", "2i", 0.1811, 0.8204, 0.3801], ["Cl", "2i", 0.3246, 0.2838, 0.5183], ["Cl", "2i", 0.4906, 0.2151, 0.0654]], "relaxed_in": "r²SCAN+rVV10", "starting_structure": "a calculated one from the Alexandria database"}, "ground_state": {"method": "r²SCAN+rVV10", "program": "dft", "energy_above_hull_meV_per_atom": 51, "magnetic_order": "antiferromagnetic"}, "notes_on_the_results": {"notes": ["In the calculated order, spins are parallel out to 6.17 Å, and opposed in all of the Tc–Tc pairs at 6.39 Å and in all at 7.82 Å. The real crystal's pattern can be another.", "It isn't an altermagnet, since a translation takes one spin's atoms to the other's, which makes the two spins' bands the same at every k-point. None of the orders that were searched is one.", "The remaining notes are on the crystal's structure and ground state.", "The crystal's relaxation moved far from the starting structure."]}}